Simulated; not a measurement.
{"formula": "VWO4", "space_group": "I4_1md", "property": "spontaneous polarisation and its reversal", "method": {"name": "r²SCAN+U (U = 1 eV on V and 3 eV on W), with a search for a non-polar structure from which the Berry phase could be followed, at 0 K", "program": "The DFT code, with our own scripts for that search", "known_error": "The error of these figures isn't known, since our tests against measurement counted no such run."}, "notes": ["Those differ slightly, which adds to the error of any difference between the runs, and can by itself fail a check.", "The values leave out spin–orbit coupling.", "The remaining notes are on the crystal's structure and ground state.", "The gap in r²SCAN+U may be too narrow, but a U on Mo or W can also open a gap in a crystal that is really a metal.", "The magnetic orders were compared without spin–orbit coupling, which is strong on W, and can change which is lowest.", "r²SCAN+U can choose the wrong magnetic order, or give one to a crystal that really has none."], "caution": "Some of these results are doubtful; see the notes after them.", "structure": {"cell": {"a": 6.457, "c": 6.288}, "sites": [["V", "4a", 0, 0, 0], ["W", "4a", 0, 0, 0.4857], ["O", "8b", 0, 0.2037, 0.7487], ["O", "8b", 0, 0.194, 0.2487]], "relaxed_in": "r²SCAN+U (U = 1 eV on V and 3 eV on W)", "starting_structure": "a calculated one from the Alexandria database"}, "values": {"spontaneous_polarisation_μC_per_cm2": null, "switching_barrier_upper_bound_meV_per_atom": null, "polar_well_depth_upper_bound_meV_per_atom": null, "ideal_switching_field_upper_bound_MV_per_cm": null}, "ground_state": {"method": "r²SCAN+U", "program": "dft", "energy_above_hull_meV_per_atom": 22, "magnetic_order": "ferromagnetic"}, "notes_on_the_results": {"notes": ["No polarisation or barrier is given. The reference is a non-polar structure halfway to the reversed crystal, but it came out with no gap, or one under 0.15 eV, which in a magnet may be a failing of the calculation. Each atom is taken straight to a nearby place of its kind in the reversed copy, so routes on which a group turns far, and most on which layers slide, aren't tried.", "Relaxed with its symmetry held, the reference has space group I4_1/amd, and came out 333 meV per atom above the crystal.", "With its own axes and origin (choice 2), it has a = 6.688 Å and c = 6.87 Å, with V at 4a (0, 0.75, 0.125), W at 4b (0, 0.25, 0.375) and O at 16h (0, 0.0318, 0.2209).", "Another reference, in space group I4_1/amd, lies 484 meV per atom above the crystal. It gives no polarisation, since it came out with no gap, or one under 0.15 eV, which in a magnet may be a failing of the calculation.", "The reference lies so high that it says little of how firmly the crystal is polar, and no depth is given for the polar well.", "With a U this crystal's electrons have several states, which weren't searched again in the reference. That could therefore lie lower, so its energy, the well's depth and the field aren't given as values. Where a reference slides back into the crystal, it is relaxed again from a symmetric filling of the orbitals, which can leave it tens of meV per atom too high.", "The remaining notes are on the crystal's structure and ground state.", "The crystal lies 22 meV per atom above another structure of this formula, one built by analogy with a form of CrWO₄, in space group Cmmm.", "The gap depends on the magnetic order: on the k-points of the final runs in r²SCAN+U, an order with opposed spins at +3.9 meV per V or W atom has a gap about 0.5 eV wider than the given order's."]}, "run_times": {"this_property": ["r²SCAN+U relaxation, 4 runs (12 atoms, spin-polarised): from 17 s (192 k-points, 7 steps) to 45 s (192 k-points, 19 steps) on 16 vCPUs (AMD EPYC), summing to 1.7 min.", "r²SCAN+U single point, 2 runs (12 atoms, spin-polarised): 19 s (576 k-points) and 27 s (9×9×9 k-mesh) on 16 vCPUs (AMD EPYC).", "r²SCAN+U relaxation, 2 runs (12 atoms, spin-polarised): 38 s (256 k-points, 3 steps) and 2.5 min (192 k-points, 14 steps) on 16 vCPUs (AMD EPYC).", "r²SCAN+U single point (12 atoms, 576 k-points, spin-polarised): 20 s on 16 vCPUs (AMD EPYC).", "Together these used 96 vCPU-minutes."]}}